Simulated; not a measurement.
{"formula": "RhAl", "space_group": "Pm-3m", "property": "shifts of the vibrations at Γ with pressure", "method": {"name": "harmonic modes at Γ, from force constants by perturbation theory in r²SCAN, in cells with 2% less and more volume, with the shape and atoms relaxed", "program": "The DFT code, with our own scripts for the modes and their slopes", "known_error": "In our only test on a metal, Sb, the slope was nearly twice the measured one, while in 14 insulators without moments, half of 62 measured slopes, all under 10 cm⁻¹ per GPa, were met within 0.4."}, "notes": ["A Grüneisen parameter is −d ln ν/d ln V, and a slope is that times the frequency over the bulk modulus, both at zero pressure and 0 K.", "In our tests, two codes' Grüneisen parameters differed by up to 0.15 for lines above 170 cm⁻¹, and mostly by up to 0.4 for those from 90 to 150, and none under 90 was compared.", "The k-points can move a metal's low modes far: in our tests a denser mesh raised one by half in one metal, and made a large imaginary one real in another."], "caution": "Some of these results are doubtful; see the notes after them.", "values": {"highest_mode_slope_cm-1_per_GPa": 3.0, "highest_mode_gruneisen_parameter": 2.21, "least_gruneisen_parameter_of_modes_from_50_cm-1": 2.21, "modes": [{"frequency_cm-1": 290, "symmetry": "T1u", "allowed_in": "infrared", "gruneisen_parameter": 2.21, "slope_cm-1_per_GPa": 3.0, "kinetic_energy_and_motion": "Al 79%, Rh 21%"}], "bulk_modulus_GPa": 214}, "structure": {"cell": {"a": 2.978}, "sites": [["Rh", "1a", 0, 0, 0], ["Al", "1b", 0.5, 0.5, 0.5]], "relaxed_in": "r²SCAN", "starting_structure": "a calculated one from the Materials Project"}, "ground_state": {"method": "r²SCAN", "program": "dft", "energy_above_hull_meV_per_atom": 0, "magnetic_order": "none"}, "notes_on_the_results": {"notes": ["If it's really a metal, free electrons largely hide the infrared lines.", "A separate calculation of its harmonic spectrum, by frozen waves, found no imaginary mode at its own wavevectors."]}, "run_times": {"this_property": ["r²SCAN relaxation in a fixed cell, 3 runs (2 atoms, 8,788 k-points, 1 step): 3 to 9 s each on 4 vCPUs, summing to 17 s.", "r²SCAN DFPT Γ-point phonons with their ground state, 3 runs (2 atoms, 8,788 k-points): 9 to 11 s each on 16 vCPUs (AMD EPYC), summing to 30 s.", "Together these used 9.1 vCPU-minutes."]}}